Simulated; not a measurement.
{"formula": "In2MoSbO8", "space_group": "Cmmm", "property": "magnetic ground state among collinear orders", "method": {"name": "r²SCAN+U (U = 2.7 eV on Mo)", "program": "dft", "known_error": "On oxides and halides with a U in our tests, it told rightly whether a magnet has a net moment or is an antiferromagnet in 158 of 184, missed measured ordered moments by 0.3 μB on average, and gave an order to 10 of 11 that really have none. Its competing phases and elements may have used one too. Put on one zero, their energies agreed within 0.13 meV per atom in nine of ten, but about one magnetic run in fifty ended in another state."}, "notes": ["The moments are spins alone, and a site's is that within a sphere whose radius is about 0.4 of its atom's shortest bond. That holds only a third to three quarters of a 4d or 5d ion's spin.", "A label such as O1 counts that element's sites, in the structure's order.", "The values with spin–orbit coupling rest on a further run, with no atom moved and the spins started along c. All the others leave it out.", "The gap in r²SCAN+U may be too narrow, but a U on Mo or W can also open a gap in a crystal that is really a metal.", "A U can give moments to a compound with one d electron that really has none, as it does the metal SrVO₃, and VO₂, whose ions really pair."], "caution": "Some of these results are doubtful; see the notes after them.", "structure": {"cell": {"a": 6.654, "b": 6.857, "c": 6.404}, "sites": [["In", "4k", 0, 0, 0.2505], ["Mo", "2b", 0.5, 0, 0], ["Sb", "2c", 0.5, 0, 0.5], ["O", "4g", 0.2155, 0, 0], ["O", "4h", 0.2077, 0, 0.5], ["O", "8n", 0, 0.3176, 0.2501]], "relaxed_in": "r²SCAN+U (U = 2.7 eV on Mo)", "starting_structure": "a calculated one from the Alexandria database"}, "values": {"magnetic_order": "antiferromagnetic", "kind_of_order_is_decided_in_this_method": true, "net_moment_μB_per_formula_unit": 0.0, "site_moments_μB": {"Mo": [0.54, -0.54], "O1": [0.03, -0.03]}, "with_spin_orbit": {"sizes_of_spin_moments_μB": {"Mo": 0.54}}, "without_it_on_the_same_k_points": {"sizes_of_spin_moments_μB": {"Mo": 0.54}}, "list_of_orders": [{"order": "the ground state's order (spins opposed in half of the Mo–Mo pairs at 4.78 Å and all at 6.40 Å)", "energy_meV_per_magnetic_atom": -3.7}, {"order": "spins opposed in none of the Mo–Mo pairs at 4.78 Å and all at 6.40 Å", "energy_meV_per_magnetic_atom": -3.6}, {"order": "spins opposed in all of the Mo–Mo pairs at 4.78 Å and all at 6.40 Å", "energy_meV_per_magnetic_atom": -3.1}, {"order": "spins opposed in half of the Mo–Mo pairs at 4.78 Å and none at 6.40 Å", "energy_meV_per_magnetic_atom": -1.2}, {"order": "parallel spins", "energy_meV_per_magnetic_atom": 0}]}, "ground_state": {"method": "r²SCAN+U", "program": "dft", "energy_above_hull_meV_per_atom": 6}, "notes_on_the_results": {"notes": ["By their coarse meshes of k-points, the list's energies can be several meV off.", "Spins are opposed in half of the Mo–Mo pairs at 4.78 Å and in all at 6.40 Å. The spins form alternating (111) layers, 3.8 Å apart.", "This is the lowest state found from seven collinear starts. The list's distances and energies, per Mo, are from rougher runs with fewer k-points, on the structure relaxed from parallel spins. With the full k-points, and relaxed only where that promised a gain, this state lies 3.7 meV per Mo below parallel spins. Relaxing this order promised next to no gain, so its structure is the one to which the parallel start relaxed. The list leaves out further states, from −0.7 up.", "The electrons with a U may settle in several states, and this is the lowest that a search found in this cell."]}}